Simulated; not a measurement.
{"formula": "Cs3BiO4", "space_group": "P-1", "property": "electric field gradients and quadrupole couplings", "method": {"name": "r²SCAN", "program": "dft", "known_error": "In our tests on 74 crystals, 83 quadrupole couplings of various elements lay typically 10% from the measured ones, and within 25% four times in five, though small ones can be far off."}, "notes": ["The gradients are for atoms at rest. Vzz is the tensor's principal value of largest size. A coupling is the size of eQVzz/h, for the isotope's tabulated quadrupole moment Q (Stone, IAEA, INDC(NDS)-0833, 2021, and for Bi arXiv:2503.19488). A site's number counts its element's sites in the structure's order. The gradients are calculated with harder PAW data than usual, which can change the gradients at elements other than Bi by about a tenth.", "Spin–orbit coupling is left out, which can move the gradients at and beside Bi. In our tests it moved some heavy elements' by next to nothing, and Bi's in Bi₂Se₃ by over half.", "The remaining notes are on the crystal's structure and ground state.", "The gap in r²SCAN is typically 20 to 30% too narrow, by our tests."], "caution": "Some of these results are doubtful; see the notes after them.", "values": {"sites": {"Cs1": {"Vzz_1e21_V_per_m2": 9.81, "asymmetry": 0.66, "isotope": "133Cs", "quadrupole_coupling_size_MHz": 0.813, "highest_NQR_line_MHz": 0.166}, "Cs2": {"Vzz_1e21_V_per_m2": -9.78, "asymmetry": 0.93, "isotope": "133Cs", "quadrupole_coupling_size_MHz": 0.811, "highest_NQR_line_MHz": 0.158}, "Cs3": {"Vzz_1e21_V_per_m2": -9.36, "asymmetry": 0.76, "isotope": "133Cs", "quadrupole_coupling_size_MHz": 0.776, "highest_NQR_line_MHz": 0.156}, "Bi": {"Vzz_1e21_V_per_m2": -16.3, "asymmetry": 0.73, "Vzz_axis": "at 23° to its shortest bond (to O)", "isotope": "209Bi", "quadrupole_coupling_size_MHz": 167, "highest_NQR_line_MHz": 26.5}, "O1": {"Vzz_1e21_V_per_m2": 13.0, "asymmetry": 0.07, "isotope": "17O", "quadrupole_coupling_size_MHz": 8.04, "highest_NQR_line_MHz": 2.41}, "O2": {"Vzz_1e21_V_per_m2": 14.4, "asymmetry": 0.16, "isotope": "17O", "quadrupole_coupling_size_MHz": 8.94, "highest_NQR_line_MHz": 2.67}, "O3": {"Vzz_1e21_V_per_m2": 9.88, "asymmetry": 0.73, "isotope": "17O", "quadrupole_coupling_size_MHz": 6.12, "highest_NQR_line_MHz": 1.69}, "O4": {"Vzz_1e21_V_per_m2": 14.6, "asymmetry": 0.26, "isotope": "17O", "quadrupole_coupling_size_MHz": 9.01, "highest_NQR_line_MHz": 2.67}}}, "structure": {"cell": {"a": 6.941, "b": 7.271, "c": 8.371, "alpha": 105.91, "beta": 94.72, "gamma": 106.16}, "sites": [["Cs", "2i", 0.1594, 0.2663, 0.4426], ["Cs", "2i", 0.1701, 0.2678, 0.9571], ["Cs", "2i", 0.3287, 0.7305, 0.8191], ["Bi", "2i", 0.3525, 0.8046, 0.3254], ["O", "2i", 0.0733, 0.5915, 0.2834], ["O", "2i", 0.286, 0.9505, 0.1646], ["O", "2i", 0.3335, 0.9569, 0.5735], ["O", "2i", 0.4949, 0.3962, 0.7499]], "relaxed_in": "r²SCAN", "starting_structure": "a guess, made by putting other elements into another crystal's structure, and relaxing or resizing it with learned potentials"}, "ground_state": {"method": "r²SCAN", "program": "dft", "energy_above_hull_meV_per_atom": 0, "magnetic_order": "none"}, "notes_on_the_results": {"notes": ["By Löwdin's projections, Bi's p orbital along the axis of Vzz holds 0.59 electrons, and the two across it 0.59 each on average. These counts move charge from anions to cations, so they compare only between sites with like neighbours, and to about 0.03 electron. In our tests an imbalance of under 0.2 electron followed the gradient poorly.", "Where the asymmetry is near 1, Vzz's sign and axis say little.", "The remaining notes are on the crystal's structure and ground state.", "Learned potentials relaxed some other structures of this formula and put them higher, and DFT didn't calculate them, so one may still be lower."]}, "run_times": {"this_property": ["r²SCAN single point with electric field gradients (16 atoms, 120 k-points, 800 eV cutoff): 47 s on 16 vCPUs (Intel Xeon).", "r²SCAN single point (16 atoms, 120 k-points): 22 s on 16 vCPUs (Intel Xeon).", "Together these used 18 vCPU-minutes."]}}